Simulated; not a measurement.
{"series": "A free film of a compound in the phase polar orthorhombic (Pca2₁) with (001) faces, 6 layers of cations thick, in a 1×2 cell, at its crystal's own lattice, with 2 × (OH⁻ added on the polarisation's positive face and H⁺ added on its negative one) in the cell, doped with 1 × (1 N for O and 1 F for O) in the cell", "what_changes": "the compound", "about": "These values are gathered from the members' own records, and the series may have further members that aren't given here. A pair of members is compared in the methods that have both. The methods disagree on it if two put it in opposite orders, each by more than any stated margin, and it's otherwise too close to tell if one is within that margin. Signs are counted likewise. A percentage is null where the mean size is within the margin. Agreement between methods doesn't show that they're right.", "quantities": [{"quantity": "the segregation energy from the middle to the top layer, in eV for each atom of the first-named dopant", "methods_and_checks": ["Single points, in VASP unless another code is named, on r²SCAN+rVV10 structures that the learned potential PET-MAD searched, at 0 K with static nuclei. One-shot HSE06 is HSE06's energy and levels on r²SCAN+rVV10's orbitals, without self-consistency. Each member is in the lowest form that was found to keep its phase and its dopants' depth, and their sites in those needn't be alike. r²SCAN+rVV10's segregation energies, against 4 estimated from annealed surfaces (Y in ZrO2 and Al2O3, Ca in MgO and Mg in Al2O3): 143% off on average (our mark is 50%), and 3 are too large in size; 4 of 4 have the right sign. This missed our marks. Their trends across dopants, and the solution energies, are unchecked. A search with twice the effort, from another seed, found a lower form, by over 0.05 eV a cell, in 3 of 35 of the dopants' depths that keep their phase. The largest gain was 1.05 eV a cell, or 70% of their mean solution energy."], "members": [{"member": "HfO2", "note": "Its record lists doubts. Its top is the polarisation's negative face.", "r²SCAN+rVV10": -1.72, "r²SCAN": -1.686, "PBEsol": -1.643, "LDA": -1.682, "one-shot HSE06": -1.615}, {"member": "ZrO2", "note": "Its record lists doubts. Its top is the polarisation's negative face.", "r²SCAN+rVV10": -1.58, "r²SCAN": -1.546, "PBEsol": -1.501, "LDA": -1.548, "one-shot HSE06": -1.477}, {"member": "Hf0.5Zr0.5O2", "note": "Its record lists doubts. Its top is the polarisation's negative face.", "r²SCAN+rVV10": -1.677, "r²SCAN": -1.641, "PBEsol": -1.603, "LDA": -1.65, "one-shot HSE06": -1.578}], "agreement": {"margin": 0.03, "all methods": {"on_each_member's_sign": {"agree": 3, "disagree": 0}, "on_each_pair's_order": {"agree": 3, "disagree": 0}}, "r²SCAN against r²SCAN+rVV10": {"on_each_member's_sign": {"agree": 3, "disagree": 0}, "on_each_pair's_order": {"agree": 3, "disagree": 0}, "mean_difference": 0.0347, "mean_absolute_difference_as_percent_of_the_mean_size": 2.1, "mean_absolute_difference_in_changes_between_members_as_percent_of_their_mean_size": 1.4}, "PBEsol against r²SCAN+rVV10": {"on_each_member's_sign": {"agree": 3, "disagree": 0}, "on_each_pair's_order": {"agree": 3, "disagree": 0}, "mean_difference": 0.0767, "mean_absolute_difference_as_percent_of_the_mean_size": 4.6, "mean_absolute_difference_in_changes_between_members_as_percent_of_their_mean_size": 3.6}, "LDA against r²SCAN+rVV10": {"on_each_member's_sign": {"agree": 3, "disagree": 0}, "on_each_pair's_order": {"agree": 3, "disagree": 0}, "mean_difference": 0.0323, "mean_absolute_difference_as_percent_of_the_mean_size": 1.9, "mean_absolute_difference_in_changes_between_members_as_percent_of_their_mean_size": 7.9}, "one-shot HSE06 against r²SCAN+rVV10": {"on_each_member's_sign": {"agree": 3, "disagree": 0}, "on_each_pair's_order": {"agree": 3, "disagree": 0}, "mean_difference": 0.102, "mean_absolute_difference_as_percent_of_the_mean_size": 6.2, "mean_absolute_difference_in_changes_between_members_as_percent_of_their_mean_size": 4.3}}}, {"quantity": "the segregation energy from the middle to the bottom layer, in eV for each atom of the first-named dopant", "methods_and_checks": ["Single points, in VASP unless another code is named, on r²SCAN+rVV10 structures that the learned potential PET-MAD searched, at 0 K with static nuclei. One-shot HSE06 is HSE06's energy and levels on r²SCAN+rVV10's orbitals, without self-consistency. Each member is in the lowest form that was found to keep its phase and its dopants' depth, and their sites in those needn't be alike. r²SCAN+rVV10's segregation energies, against 4 estimated from annealed surfaces (Y in ZrO2 and Al2O3, Ca in MgO and Mg in Al2O3): 143% off on average (our mark is 50%), and 3 are too large in size; 4 of 4 have the right sign. This missed our marks. Their trends across dopants, and the solution energies, are unchecked. A search with twice the effort, from another seed, found a lower form, by over 0.05 eV a cell, in 3 of 35 of the dopants' depths that keep their phase. The largest gain was 1.05 eV a cell, or 70% of their mean solution energy."], "members": [{"member": "HfO2", "note": "Its record lists doubts. Its top is the polarisation's negative face.", "r²SCAN+rVV10": -1.656, "r²SCAN": -1.616, "PBEsol": -1.481, "LDA": -1.495, "one-shot HSE06": -1.535}, {"member": "ZrO2", "note": "Its record lists doubts. Its top is the polarisation's negative face.", "r²SCAN+rVV10": -1.519, "r²SCAN": -1.485, "PBEsol": -1.354, "LDA": -1.367, "one-shot HSE06": -1.423}, {"member": "Hf0.5Zr0.5O2", "note": "Its record lists doubts. Its top is the polarisation's negative face.", "r²SCAN+rVV10": -1.644, "r²SCAN": -1.605, "PBEsol": -1.469, "LDA": -1.479, "one-shot HSE06": -1.532}], "agreement": {"margin": 0.03, "all methods": {"on_each_member's_sign": {"agree": 3, "disagree": 0}, "on_each_pair's_order": {"agree": 2, "disagree": 0, "too_close_to_tell": 1}}, "r²SCAN against r²SCAN+rVV10": {"on_each_member's_sign": {"agree": 3, "disagree": 0}, "on_each_pair's_order": {"agree": 2, "disagree": 0, "too_close_to_tell": 1}, "mean_difference": 0.0377, "mean_absolute_difference_as_percent_of_the_mean_size": 2.3, "mean_absolute_difference_in_changes_between_members_as_percent_of_their_mean_size": 4.4}, "PBEsol against r²SCAN+rVV10": {"on_each_member's_sign": {"agree": 3, "disagree": 0}, "on_each_pair's_order": {"agree": 2, "disagree": 0, "too_close_to_tell": 1}, "mean_difference": 0.172, "mean_absolute_difference_as_percent_of_the_mean_size": 10.7, "mean_absolute_difference_in_changes_between_members_as_percent_of_their_mean_size": 7.3}, "LDA against r²SCAN+rVV10": {"on_each_member's_sign": {"agree": 3, "disagree": 0}, "on_each_pair's_order": {"agree": 2, "disagree": 0, "too_close_to_tell": 1}, "mean_difference": 0.159, "mean_absolute_difference_as_percent_of_the_mean_size": 9.9, "mean_absolute_difference_in_changes_between_members_as_percent_of_their_mean_size": 9.5}, "one-shot HSE06 against r²SCAN+rVV10": {"on_each_member's_sign": {"agree": 3, "disagree": 0}, "on_each_pair's_order": {"agree": 2, "disagree": 0, "too_close_to_tell": 1}, "mean_difference": 0.11, "mean_absolute_difference_as_percent_of_the_mean_size": 6.8, "mean_absolute_difference_in_changes_between_members_as_percent_of_their_mean_size": 18.2}}}, {"quantity": "the solution energy in the middle, against free HF, NH3 and H2O at 0 K, in eV for each atom of the first-named dopant", "methods_and_checks": ["Single points, in VASP unless another code is named, on r²SCAN+rVV10 structures that the learned potential PET-MAD searched, at 0 K with static nuclei. One-shot HSE06 is HSE06's energy and levels on r²SCAN+rVV10's orbitals, without self-consistency. Each member is in the lowest form that was found to keep its phase and its dopants' depth, and their sites in those needn't be alike. r²SCAN+rVV10's segregation energies, against 4 estimated from annealed surfaces (Y in ZrO2 and Al2O3, Ca in MgO and Mg in Al2O3): 143% off on average (our mark is 50%), and 3 are too large in size; 4 of 4 have the right sign. This missed our marks. Their trends across dopants, and the solution energies, are unchecked. A search with twice the effort, from another seed, found a lower form, by over 0.05 eV a cell, in 3 of 35 of the dopants' depths that keep their phase. The largest gain was 1.05 eV a cell, or 70% of their mean solution energy."], "members": [{"member": "HfO2", "note": "Its record lists doubts. Its top is the polarisation's negative face.", "r²SCAN+rVV10": 1.838, "r²SCAN": 1.793, "PBEsol": 1.691, "LDA": 1.762, "one-shot HSE06": 1.656}, {"member": "ZrO2", "note": "Its record lists doubts. Its top is the polarisation's negative face.", "r²SCAN+rVV10": 1.688, "r²SCAN": 1.647, "PBEsol": 1.551, "LDA": 1.627, "one-shot HSE06": 1.53}, {"member": "Hf0.5Zr0.5O2", "note": "Its record lists doubts. Its top is the polarisation's negative face.", "r²SCAN+rVV10": 1.803, "r²SCAN": 1.759, "PBEsol": 1.661, "LDA": 1.735, "one-shot HSE06": 1.634}], "agreement": {"margin": 0.03, "all methods": {"on_each_member's_sign": {"agree": 3, "disagree": 0}, "on_each_pair's_order": {"agree": 2, "disagree": 0, "too_close_to_tell": 1}}, "r²SCAN against r²SCAN+rVV10": {"on_each_member's_sign": {"agree": 3, "disagree": 0}, "on_each_pair's_order": {"agree": 3, "disagree": 0}, "mean_difference": -0.0433, "mean_absolute_difference_as_percent_of_the_mean_size": 2.4, "mean_absolute_difference_in_changes_between_members_as_percent_of_their_mean_size": 2.7}, "PBEsol against r²SCAN+rVV10": {"on_each_member's_sign": {"agree": 3, "disagree": 0}, "on_each_pair's_order": {"agree": 2, "disagree": 0, "too_close_to_tell": 1}, "mean_difference": -0.142, "mean_absolute_difference_as_percent_of_the_mean_size": 8.0, "mean_absolute_difference_in_changes_between_members_as_percent_of_their_mean_size": 6.7}, "LDA against r²SCAN+rVV10": {"on_each_member's_sign": {"agree": 3, "disagree": 0}, "on_each_pair's_order": {"agree": 2, "disagree": 0, "too_close_to_tell": 1}, "mean_difference": -0.0683, "mean_absolute_difference_as_percent_of_the_mean_size": 3.8, "mean_absolute_difference_in_changes_between_members_as_percent_of_their_mean_size": 10.0}, "one-shot HSE06 against r²SCAN+rVV10": {"on_each_member's_sign": {"agree": 3, "disagree": 0}, "on_each_pair's_order": {"agree": 2, "disagree": 0, "too_close_to_tell": 1}, "mean_difference": -0.17, "mean_absolute_difference_as_percent_of_the_mean_size": 9.6, "mean_absolute_difference_in_changes_between_members_as_percent_of_their_mean_size": 16.0}}}, {"quantity": "the solution energy in the top layer, against free HF, NH3 and H2O at 0 K, in eV for each atom of the first-named dopant", "methods_and_checks": ["Single points, in VASP unless another code is named, on r²SCAN+rVV10 structures that the learned potential PET-MAD searched, at 0 K with static nuclei. One-shot HSE06 is HSE06's energy and levels on r²SCAN+rVV10's orbitals, without self-consistency. Each member is in the lowest form that was found to keep its phase and its dopants' depth, and their sites in those needn't be alike. r²SCAN+rVV10's segregation energies, against 4 estimated from annealed surfaces (Y in ZrO2 and Al2O3, Ca in MgO and Mg in Al2O3): 143% off on average (our mark is 50%), and 3 are too large in size; 4 of 4 have the right sign. This missed our marks. Their trends across dopants, and the solution energies, are unchecked. A search with twice the effort, from another seed, found a lower form, by over 0.05 eV a cell, in 3 of 35 of the dopants' depths that keep their phase. The largest gain was 1.05 eV a cell, or 70% of their mean solution energy."], "members": [{"member": "HfO2", "note": "Its record lists doubts. Its top is the polarisation's negative face.", "r²SCAN+rVV10": 0.117, "r²SCAN": 0.108, "PBEsol": 0.048, "LDA": 0.08, "one-shot HSE06": 0.041}, {"member": "ZrO2", "note": "Its record lists doubts. Its top is the polarisation's negative face.", "r²SCAN+rVV10": 0.108, "r²SCAN": 0.101, "PBEsol": 0.05, "LDA": 0.08, "one-shot HSE06": 0.053}, {"member": "Hf0.5Zr0.5O2", "note": "Its record lists doubts. Its top is the polarisation's negative face.", "r²SCAN+rVV10": 0.126, "r²SCAN": 0.118, "PBEsol": 0.058, "LDA": 0.085, "one-shot HSE06": 0.056}], "agreement": {"margin": 0.03, "all methods": {"on_each_member's_sign": {"agree": 3, "disagree": 0}, "on_each_pair's_order": {"agree": 0, "disagree": 0, "too_close_to_tell": 3}}, "r²SCAN against r²SCAN+rVV10": {"on_each_member's_sign": {"agree": 3, "disagree": 0}, "on_each_pair's_order": {"agree": 0, "disagree": 0, "too_close_to_tell": 3}, "mean_difference": -0.008, "mean_absolute_difference_as_percent_of_the_mean_size": 6.8, "mean_absolute_difference_in_changes_between_members_as_percent_of_their_mean_size": null}, "PBEsol against r²SCAN+rVV10": {"on_each_member's_sign": {"agree": 3, "disagree": 0}, "on_each_pair's_order": {"agree": 0, "disagree": 0, "too_close_to_tell": 3}, "mean_difference": -0.065, "mean_absolute_difference_as_percent_of_the_mean_size": 55.6, "mean_absolute_difference_in_changes_between_members_as_percent_of_their_mean_size": null}, "LDA against r²SCAN+rVV10": {"on_each_member's_sign": {"agree": 3, "disagree": 0}, "on_each_pair's_order": {"agree": 0, "disagree": 0, "too_close_to_tell": 3}, "mean_difference": -0.0353, "mean_absolute_difference_as_percent_of_the_mean_size": 30.2, "mean_absolute_difference_in_changes_between_members_as_percent_of_their_mean_size": null}, "one-shot HSE06 against r²SCAN+rVV10": {"on_each_member's_sign": {"agree": 3, "disagree": 0}, "on_each_pair's_order": {"agree": 0, "disagree": 0, "too_close_to_tell": 3}, "mean_difference": -0.067, "mean_absolute_difference_as_percent_of_the_mean_size": 57.3, "mean_absolute_difference_in_changes_between_members_as_percent_of_their_mean_size": null}}}, {"quantity": "the change in the top's vacuum level over the bottom's, with the dopants in the top layer, in eV", "methods_and_checks": ["Single points, in VASP unless another code is named, on r²SCAN+rVV10 structures that the learned potential PET-MAD searched, at 0 K with static nuclei. One-shot HSE06 is HSE06's energy and levels on r²SCAN+rVV10's orbitals, without self-consistency. Each member is in the lowest form that was found to keep its phase and its dopants' depth, and their sites in those needn't be alike. It hasn't been checked against measurements. A search with twice the effort, from another seed, found a lower form, by over 0.05 eV a cell, in 3 of 35 of the dopants' depths that keep their phase. The largest gain was 1.05 eV a cell, or 70% of their mean solution energy. With hydrogen on the faces, the levels depend on which of several nearly tied arrangements is lowest. In 33 of our first 94 watered films with several forms, those within 0.1 eV of each other differed by over 0.5 eV in the vacuum's step, and by up to 1.9 eV, or 30% of an ionisation energy. A doped film often has several nearly tied forms, and which is lowest can change the vacuum's step by 1 eV, or as much as its whole size."], "members": [{"member": "HfO2", "note": "Its record lists doubts. Its top is the polarisation's negative face.", "r²SCAN+rVV10": 0.95, "r²SCAN": 0.96, "PBEsol": 0.94, "LDA": 0.96}, {"member": "ZrO2", "note": "Its record lists doubts. Its top is the polarisation's negative face.", "r²SCAN+rVV10": 0.88, "r²SCAN": 0.88, "PBEsol": 0.87, "LDA": 0.89}, {"member": "Hf0.5Zr0.5O2", "note": "Its record lists doubts. Its top is the polarisation's negative face.", "r²SCAN+rVV10": 0.84, "r²SCAN": 0.85, "PBEsol": 0.83, "LDA": 0.85}], "agreement": {"margin": 0.05, "all methods": {"on_each_member's_sign": {"agree": 3, "disagree": 0}, "on_each_pair's_order": {"agree": 2, "disagree": 0, "too_close_to_tell": 1}}, "r²SCAN against r²SCAN+rVV10": {"on_each_member's_sign": {"agree": 3, "disagree": 0}, "on_each_pair's_order": {"agree": 2, "disagree": 0, "too_close_to_tell": 1}, "mean_difference": 0.00667, "mean_absolute_difference_as_percent_of_the_mean_size": 0.7, "mean_absolute_difference_in_changes_between_members_as_percent_of_their_mean_size": 9.1}, "PBEsol against r²SCAN+rVV10": {"on_each_member's_sign": {"agree": 3, "disagree": 0}, "on_each_pair's_order": {"agree": 2, "disagree": 0, "too_close_to_tell": 1}, "mean_difference": -0.01, "mean_absolute_difference_as_percent_of_the_mean_size": 1.1, "mean_absolute_difference_in_changes_between_members_as_percent_of_their_mean_size": 0.0}, "LDA against r²SCAN+rVV10": {"on_each_member's_sign": {"agree": 3, "disagree": 0}, "on_each_pair's_order": {"agree": 2, "disagree": 0, "too_close_to_tell": 1}, "mean_difference": 0.01, "mean_absolute_difference_as_percent_of_the_mean_size": 1.1, "mean_absolute_difference_in_changes_between_members_as_percent_of_their_mean_size": 0.0}}}]}